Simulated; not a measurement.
{"property": "capture of carriers at a defect's level", "host": "Hf₀.₅Zr₀.₅O₂ in hafnia's polar orthorhombic form, with Hf and Zr in alternate (001) planes", "formula": "HfZrO4", "space_group": "Pc", "defect": "an interstitial N", "symbol": "N_i", "level": "(+4/+3)", "method": "Every value is calculated by DFT, and not measured, in our plane-wave PAW DFT code. Each is under its method's name: the screened hybrid HSE06; DD-r²SCAN, which is r²SCAN with a share of 1/ε∞ = 0.205 of unscreened exact exchange; the middle-range hybrid HISS; or plain r²SCAN, whose gap is too narrow. The cell has 144 sites, on r²SCAN's lattice, with one mean-value k-point and smooth cutoffs centred on 510 eV (HSE06 and HISS) and 540 eV (DD-r²SCAN and r²SCAN). Each charge's start came from a search of many sites, shapes and spins in r²SCAN and HSE06. HSE06 relaxed those starts. To find two states that a downhill path joins, one charge's structure is then given the other charge and relaxed. Each method relaxed both states at those spins, and followed each along the line through the minima, with closed shells kept unpolarised. Lower electronic states were searched for at both minima's structures, and not at the other points. The points take a looser SCF tolerance than the default, which moved a test's energy by under 0.2 meV. Where the carrier leaves its orbital on the defect, the difference of the two curves is extended as a straight line. Levels have Kumagai and Oba's correction (Phys. Rev. B 89, 195205), and count from that method's own band edges. The ions beyond the cell are added, as a second vibration that a point charge displaces, to the relaxation energies, Huang–Rhys factors, light, barriers and cross-sections. Cross-sections follow Alkauskas, Yan and Van de Walle (Phys. Rev. B 90, 075202), on each method's anharmonic curves. All take HSE06's electron–phonon coupling with the bands within 26 meV of the edge, uncorrected for the cell's charge, and a point charge's Sommerfeld factor at HSE06's harmonic mean mass. That analysis is by our own code. There is no spin–orbit coupling, dispersion term, vibrational entropy or narrowing of the gap by vibrations.", "lab_check": {"result": "This kind missed most of the marks that were set before it was compared with measurements. Only its levels passed. The figures are HSE06's, mostly for Si, Ge and GaN, and no gate oxide or silicon nitride was checked.", "levels": "Passed in HSE06 and DD-r²SCAN, and missed in the other two. 55 of 57 were found, and missed by 0.13 eV on average (10% of the gap), and by up to 0.67. DD-r²SCAN's missed by 0.13, HISS's by 0.18 and r²SCAN's by 0.28. Differences within a host missed by 0.14 eV, which is 90% of their mean size, though those over 0.2 eV had the right sign in 93% of pairs. The only three in oxides (Ga₂O₃ and ZnO) were all about 0.4 eV too shallow (34 to 71% of their depth). HSE06's gaps of GaN and AlN are 8% too narrow, and the other hybrids' 5 to 16% too wide. Oxides' gaps may be further off.", "relaxation_energies": "Missed. 20 were too large by 0.17 eV on average (53% of the measured mean), as an offset and not a factor, and the other hybrids' were larger still. In GaN about 0.07 eV of that comes from how the measured ones are defined. Changes within a host were good to 28%, and those over 0.1 eV had the right sign in 96% of pairs. Ten phonon energies were 37% too low, largely as they leave out the ions beyond the cell.", "light": "Missed. All 16 energies were too low, by 0.45 eV on average (17%; DD-r²SCAN's missed by 12% and HISS's by 11%) and by up to 1.3 in ZnO, though changes over 0.2 eV within a host all had the right sign. Ten widths in GaN were within 11% on average, but their order was unreliable.", "cross_sections": "Missed badly. 30 of 44 got a value. The 16 that release under three times their relaxation energy were off by a median factor of 10, and by up to 10⁵. The other 14 were off by a median factor of about 6,000, and by up to 10¹⁰ or more, nearly all too low, as were all 7 at attractive centres.", "barriers": "Missed. The cross-sections' own had a value for only 11, which missed by 0.02 eV on average, or as much as their size. Of the 16 classical barriers on the curves, 8 were under 0.1 eV, and the rest were 0.12 to 2.3 eV. So a high barrier or a small cross-section here doesn't show that the real capture is slow."}, "known_error": "A random sample, of 69 levels of 25 defects, was repeated in HSE06 in a cell about twice as large, at one k-point. In gaps over 2 eV the levels moved by 0.3% of the gap on average, the relaxation energies by 1.5% of their mean and the barriers by 5% of theirs. In narrower gaps those were 1.3%, 7% and 27%, the last mostly in a few cases. Cross-sections typically moved under twofold, but at worst by over 10⁵ (in Ge). By the later, fuller set of those repeats, about one in nine distances between the minima, and one in seven Huang–Rhys factors, moved by 10% or more. Searching 26 crossings in all coordinates changed their barriers by about 20% of their mean, and lowered 5 by over 0.1 eV. In a small cell, VASP's HSE06 repeated 172 sums of the two relaxation energies to 0.3% of their mean in the wider gaps, and to 0.5% in the narrower. In one more it ended in another electronic state, and was 55% higher. A barrier that rests on an extended curve is rough. Searching 47 defects again, with three times the random moves, found a state that was over 0.1 eV lower at 5 of their 154 stable charges (3%), all in oxides.", "definitions": "Q is the mass-weighted distance along the straight line from the higher charge's minimum (x = 0) to the lower's (x = 1). A charge's relaxation energy is its energy at the other's structure above its own minimum. Its phonon energy is from the cell's curvature along Q about that minimum, and its Huang–Rhys factor counts the phonons in its relaxation. A barrier on the curves is the least classical energy at which the two states meet, with the carrier at its band's edge. Tunnelling or a crossing off the line can make a real activation energy far lower, and a repulsive centre's field adds to it. Marcus's is (released − λ)²/4λ, for the mean relaxation energy λ, where the two are within twofold. A capture is inverted if it releases more than the final charge's relaxation energy. Light's energies are vertical ones, between the level and that band's edge. They're given where they lie in the gap and both charges keep the carrier on the defect, and don't show that it glows. A width is at half height, for a Gaussian. It takes one vibration along the line for all those in the cell, and so is narrower than they would give wherever soft and stiff ones both take part. A cross-section is for direct capture by many phonons alone, into one final structure, and is the coefficient over √(3kT/m), with the density-of-states mass. It leaves out capture through excited or hydrogen-like states, other vibrations, Auger capture and light, so a real one can be far larger. The carrier is taken to be in its band, though many oxides trap holes by themselves. A host's atom between the sites, with an empty site beside it, has sometimes just swung aside by about 1 Å, with its bonds whole. A small v is a vacancy.", "notes_with_values_in_HSE06_unless_they_name_another_method": ["In this host HSE06 traps a hole with no defect, about 0.35 eV from its band's edge. So a defect binds one only by as much as its level is deeper than that.", "Some of these results are doubtful; see the notes after them."], "band_gap_eV": {"HSE06": 5.62, "DD-r²SCAN": 6.33, "HISS": 6.49, "r²SCAN": 4.47}, "level_above_valence_band_eV": {"HSE06": 0.18, "DD-r²SCAN": 0.58, "HISS": 0.68, "r²SCAN": -0.44}, "distance_between_the_minima_u½Å": {"HSE06": 3.22, "DD-r²SCAN": 3.34, "HISS": 3.47, "r²SCAN": 2.05}, "longest_move_of_an_atom_Å": {"HSE06": 0.16, "DD-r²SCAN": 0.16, "HISS": 0.17, "r²SCAN": 0.09}, "part_of_each_relaxation_energy_from_ions_beyond_the_cell_eV": 0.29, "states": [{"charge": 4, "net_spin_μB": 1, "structure_in_HSE06": "One N lies between the sites, with 3 O at 1.40 Å and 2 Hf at 2.25 to 2.38 Å.", "relaxation_is_a_rough_one_from_an_extended_curve_in": "HSE06, DD-r²SCAN, HISS and r²SCAN", "relaxation_energy_eV": {"HSE06": 1.09, "DD-r²SCAN": 1.21, "HISS": 1.34, "r²SCAN": 0.59}, "phonon_energy_meV": {"HSE06": 26, "DD-r²SCAN": 26, "HISS": 27, "r²SCAN": 20}, "Huang_Rhys_factor": {"HSE06": 35.0, "DD-r²SCAN": 39.0, "HISS": 42.0, "r²SCAN": 19.0}}, {"charge": 3, "net_spin_μB": 0, "structure_in_HSE06": "One N lies between the sites, with 3 O at 1.40 Å, 2 Hf at 2.26 to 2.37 Å and 1 Zr at 2.95 Å.", "relaxation_energy_eV": {"HSE06": 1.26, "DD-r²SCAN": 1.33, "HISS": 1.43, "r²SCAN": 0.74}, "phonon_energy_meV": {"HSE06": 29, "DD-r²SCAN": 29, "HISS": 29, "r²SCAN": 30}, "Huang_Rhys_factor": {"HSE06": 37.0, "DD-r²SCAN": 40.0, "HISS": 43.0, "r²SCAN": 18.0}}], "electron_capture": {"reaction": "N_i(+4) + e⁻ → N_i(+3)", "centre": "attractive", "energy_released_eV": {"HSE06": 5.44, "DD-r²SCAN": 5.75, "HISS": 5.82, "r²SCAN": 4.9}, "barrier_on_the_curves_eV": {"HSE06": "over 2.5", "DD-r²SCAN": "over 2.5", "HISS": "over 2.5", "r²SCAN": "over 2.5"}, "Marcus's_barrier_eV": {"HSE06": "over 2.5", "DD-r²SCAN": "over 2.5", "HISS": "over 2.5", "r²SCAN": "over 2.5"}, "emitted_light_eV": {"HSE06": 4.18, "DD-r²SCAN": 4.42, "HISS": 4.38, "r²SCAN": 4.17}, "its_width_at_0_K_eV": {"HSE06": 0.53, "DD-r²SCAN": 0.54, "HISS": 0.55, "r²SCAN": 0.49}, "doubts_on_the_cross_section": "In HSE06 the capture releases over three times its relaxation energy, where one vibration gives far too little, and other routes usually take over. The coupling along the line is very weak, as it is where symmetry forbids it, so other vibrations, or a band just past the edge, may carry the capture. An attractive centre often captures much faster through its hydrogen-like states.", "direct_multiphonon_cross_section_at_300_K_cm²": {"HSE06": "under 1e-24", "DD-r²SCAN": "under 1e-24", "HISS": "under 1e-24", "r²SCAN": "under 1e-24"}, "in_HSE06": {"coupling_eV_per_u½Å": 0.0039, "coupling_taken_at": "N_i(+4)", "Sommerfeld_factor_at_300_K": 37.0}}, "hole_capture": {"reaction": "N_i(+3) + h⁺ → N_i(+4)", "centre": "repulsive", "energy_released_eV": {"HSE06": 0.18, "DD-r²SCAN": 0.58, "HISS": 0.68, "r²SCAN": -0.44}, "barrier_rests_on_an_extended_curve_in": "HSE06, DD-r²SCAN and r²SCAN", "barrier_on_the_curves_eV": {"DD-r²SCAN": 0.09, "HISS": 0.09}, "Marcus's_barrier_eV": {"HSE06": 0.21, "DD-r²SCAN": 0.1, "HISS": 0.09, "r²SCAN": 0.46}, "absorbed_light_that_frees_the_carrier_eV": {"HSE06": 1.43, "DD-r²SCAN": 1.91, "HISS": 2.11, "r²SCAN": 0.3}, "doubts_on_the_cross_section": "A point charge overstates the repulsion of so heavy or weakly screened a carrier.", "direct_multiphonon_cross_section_at_300_K_cm²": {"HSE06": 3e-22, "DD-r²SCAN": 3.2e-20, "HISS": 3.2e-20, "r²SCAN": "under 1e-24"}, "its_range_among_the_hybrids_in_decades": 2.0, "in_HSE06": {"coupling_eV_per_u½Å": 0.037, "coupling_taken_at": "N_i(+4)", "Sommerfeld_factor_at_300_K": 2e-05, "coefficient_at_300_K_cm³_per_s": 2.2e-15, "cross_section_cm²": {"150 K": "under 1e-24", "450 K": 9.8e-21}, "its_activation_energy_near_300_K_eV": 0.25}}, "agreement_between_methods": {"the_level_lies": {"in the gap's lower half": "HSE06, DD-r²SCAN and HISS", "outside the gap": "r²SCAN"}, "the_lower_barrier_on_the_curves_is": {"the hole's": "HSE06, DD-r²SCAN, HISS and r²SCAN"}, "the_electron's_capture_is": {"inverted": "HSE06, DD-r²SCAN, HISS and r²SCAN"}, "the_hole's_capture_is": {"not inverted": "HSE06, DD-r²SCAN, HISS and r²SCAN"}, "range_of_λ_among_the_hybrids_as_percent_of_its_mean": 17}, "atoms_in_HSE06": {"orbital_that_takes_the_carrier": "By Löwdin's projections at x = 0.5 and one k-point, which can make like atoms differ, it has 60% on O7 (mostly p), 9% on O8 (mostly p) and 7% on O10 (mostly p), and 20% on the half of the atoms that is furthest from the defect.", "bonds_and_near_distances_that_change_most_Å_from_+4_to_+3": ["Zr1–O7 2.291 → 2.149", "Hf3–O7 2.255 → 2.114", "O11–Hf4 2.128 → 2.240", "O7–Hf4 2.159 → 2.048", "Zr1–O9 2.177 → 2.267", "Hf3–O6 2.066 → 2.147"], "columns": "atom | place at x = 0, in Å from the defect's middle | move to x = 1, in Å | moments at x = 0 and 1, in μB | Bader charges likewise", "nearest_atoms": ["N1 | 0.00 0.00 0.00 | 0.00 0.01 0.01 | 0.00 0.00 | 0.36 0.36", "O1 | -1.19 0.14 -0.72 | 0.00 0.01 0.01 | 0.00 0.00 | -0.86 -0.86", "O2 | -0.26 0.59 1.24 | 0.00 0.01 0.01 | 0.00 0.00 | -0.88 -0.88", "O3 | 0.94 0.83 -0.62 | 0.00 0.01 0.01 | 0.00 0.00 | -0.88 -0.88", "Hf1 | 1.95 -1.13 -0.08 | 0.00 0.00 0.00 | 0.00 0.00 | 2.76 2.76", "Hf2 | -0.83 2.22 -0.19 | 0.00 0.00 0.01 | 0.00 0.00 | 2.73 2.73", "O4 | 0.54 -2.12 1.19 | -0.01 0.01 0.02 | 0.01 0.00 | -1.36 -1.37", "O5 | 0.33 -2.03 -1.43 | 0.01 0.05 0.01 | 0.00 0.00 | -1.38 -1.38", "Hf3 | -0.79 -3.28 -0.08 | 0.08 -0.08 -0.04 | 0.00 0.00 | 2.79 2.79", "O6 | -2.15 -2.34 1.17 | 0.01 -0.03 -0.02 | 0.00 0.00 | -1.37 -1.38", "Zr1 | 1.58 -3.31 -2.79 | -0.02 -0.05 0.10 | 0.00 0.00 | 2.75 2.76", "O7 | 0.97 -4.42 -0.88 | 0.02 0.07 0.01 | 0.75 0.00 | -0.87 -1.37", "O8 | -1.59 -4.94 -0.89 | -0.09 -0.02 0.00 | 0.07 0.00 | -1.34 -1.38", "O9 | 3.12 -2.31 -3.96 | 0.01 -0.01 0.01 | 0.00 0.00 | -1.38 -1.38", "O10 | 3.58 -5.04 -0.87 | 0.05 0.01 -0.01 | 0.04 0.00 | -1.35 -1.37", "Hf4 | 1.96 -6.18 -0.11 | -0.06 0.14 -0.04 | 0.00 0.00 | 2.79 2.79", "O11 | 3.17 -7.43 1.13 | -0.01 0.02 -0.01 | 0.00 0.00 | -1.37 -1.38"]}, "curves_in_HSE06": {"columns": "x | Q in u½Å | the cell's energy in eV above its own minimum, of N_i(+4) | of N_i(+3). Brackets mark a point that the curve leaves out, as one charge's electrons are changing their state there or before it, and a dash one that wasn't obtained.", "points": ["-1.73 | -5.58 | 2.602 | 6.659", "-1.28 | -4.11 | 1.402 | 4.711", "-0.84 | -2.71 | 0.604 | 3.147", "-0.42 | -1.35 | 0.149 | 1.914", "0.00 | 0.00 | 0.000 | 0.972", "0.25 | 0.80 | 0.050 | 0.555", "0.50 | 1.61 | 0.193 | 0.251", "0.75 | 2.41 | (0.400) | 0.064", "1.00 | 3.22 | (0.550) | 0.000", "1.37 | 4.42 | (0.698) | 0.148", "1.74 | 5.62 | – | 0.612", "2.11 | 6.80 | – | 1.413", "2.49 | 8.01 | – | 2.616"]}, "host_crystal": {"primitive_cell_Å": ["0.0000 5.0511 0.0000", "-0.0077 0.0000 5.0781", "5.2654 0.0000 -0.0080"], "supercell_matrix": [[-2, 1, -1], [1, -2, -1], [-1, -2, 1]], "nearest_image_Å": 12.5, "means_over_directions_in_r²SCAN": {"optical_permittivity": 4.88, "static_permittivity": 23.6, "mean_longitudinal_optical_phonon_meV": 83}, "masses_of_one_band_and_valley_in_HSE06": {"electron": {"density_of_states": 1.8, "harmonic_mean": 1.8}, "hole": {"density_of_states": 2.5, "harmonic_mean": 1.7}}}, "notes_on_the_results": {"notes_with_values_in_HSE06_unless_they_name_another_method": ["This N_i(+4) lies 0.31 eV above the lowest that was found at that charge, and so is metastable. The level between the two charges' lowest states is at 0.48 eV from the valence band's edge.", "N_i(+4) is never the lowest charge (a negative U), by at least 0.21 eV: +5 and +3 are equal at 0.69 eV from the valence band's edge.", "In r²SCAN the level lies outside the gap, so one of the two charges would give up its carrier to a band.", "With no defect, this host traps two holes in HSE06 as an O–O bond, and this level is little deeper than that, if at all. "]}, "run_times": ["HSE06 relaxation and search for lower electronic states in our DFT code, 4 runs (145 atoms): 27 to 61 s each on one H100.", "HSE06 in our DFT code: both charges' relaxations, the points of both curves, and the searches for lower electronic states (145 atoms): 212 s on one H100.", "HSE06 relaxation of the perfect supercell, and band edges in the primitive cell, in our DFT code (144 atoms): 24 s on one H200.", "HSE06 electron–phonon couplings with the band edges in our DFT code (145 atoms): 108 s on one H100.", "DD-r²SCAN in our DFT code: both charges' relaxations, the points of both curves, and the searches for lower electronic states (145 atoms): 260 s on one H100.", "DD-r²SCAN relaxation of the perfect supercell, and band edges in the primitive cell, in our DFT code (144 atoms): 24 s on one H200.", "HISS in our DFT code: both charges' relaxations, the points of both curves, and the searches for lower electronic states (145 atoms): 284 s on one H100.", "HISS relaxation of the perfect supercell, and band edges in the primitive cell, in our DFT code (144 atoms): 34 s on one H200.", "r²SCAN in our DFT code: both charges' relaxations, the points of both curves, and the searches for lower electronic states (145 atoms): 1,038 s on 32 vCPUs (AMD EPYC 9755).", "r²SCAN relaxation of the perfect supercell, and band edges in the primitive cell, in our DFT code (144 atoms): 17 s on 32 vCPUs (AMD EPYC)."]}